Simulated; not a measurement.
{"what": "The passage of one W atom through graphene with a divacancy.", "series": ["Metals through graphene with a divacancy (the metal changes)", "W through openings in graphene (the opening changes)", "W through sheets with a divacancy (the sheet changes)"], "method": "Plane-wave PAW DFT in our DFT code, with a smooth cutoff about 390 eV, Gaussian smearing of 0.05 eV, a dipole correction and a search for lower electronic states at each minimum and top. Structures, and every value that names no other method, are from r²SCAN+rVV10 on a shifted 2×2 k-mesh, at its own lattice constant. The values of HSE06+rVV10, rev-vdW-DF2, RPBE are single points at those structures, and not their own minima or saddles. HSE06's rVV10 has our DFT code's own fitted damping. RPBE has no dispersion. Each value under energies includes the change that r²SCAN+rVV10 gave on a shifted 4×4 k-mesh. The periodic cell is neutral, with one guest, and the sheet free-standing, with no substrate, metal film or field. Energies are static, with no zero-point or thermal terms, and with collinear spin and no spin–orbit coupling.", "search": "The learned potential PET-MAD-S 1.6 proposed the structures: it dropped the atom on up to ten spots of each face (or of one, where they're alike) and put it at 16 random places in the sheet, all within 2.5 Å of the defect's middle, and relaxed 10 ways through, of which 1 had its minima relaxed in DFT. The minima and tops given here were then relaxed in r²SCAN+rVV10, with every atom free and the cell fixed, the tops by a climbing elastic band. The atom was also dropped into the widest channel in r²SCAN+rVV10 itself. The path is the lowest over all those hops, which may be joined through copies by symmetry. Hops that looked far lower than the highest weren't climbed. No path was tried on which the atom stays behind in place of one of the sheet's, so a lower route may exist.", "lab_check": "The barriers are unchecked, as we found no measured one for a metal's passage through a known opening. Against related measurements, mostly on supported sheets or bulk crystals, r²SCAN+rVV10 missed two of our marks. Taking a top under the free atom's energy plus 0.3 eV as passable, it gave 4 of 5 reported outcomes (3 of them inferred with DFT's help), but not the only one that was blocked, Au at bilayer silica. For K on graphene it gave a binding 46% (0.46 eV) stronger, and a height just over 7% lower, than those on graphite, against marks of 25% and 7%. It met our marks on 6 bond lengths in graphene's holes (1.2% off on average; 4 are EXAFS fits of N-doped carbon powders) and on adatoms' sites and magnetism (5 of 6 right, but not Co's site).", "known_errors": "The search can miss a lower path or minimum. A second one, with other random starts and twice the effort, moved 5 of 58 random cases' barriers by over 0.1 eV: one down by 0.4 eV (53%), and four up by 8 to 14%. Another learned potential led DFT to a barrier over 0.1 eV lower in 2 of 27 (by 4 to 5%), and to such a deeper minimum in 1 of 28 (by 7% of its binding). Cells about twice as large moved 10 barriers by 0.05 eV on average (1.5% of their mean, but 45% of the smallest), and their binding energies by up to 7%, though the cases that depend most on the k-mesh weren't among them. In 4 cases VASP, on the same structures, differed by up to 0.02 eV in the barrier (at most 8%) and up to 0.13 eV in the binding energy (29% of that one).", "definitions": "A minimum counts if the guest has pulled none of the sheet's atoms from its place and lies within 3.3 Å of the defect's axis, or else only where no other was found. A landing is the lowest such one that an atom dropped from that side relaxed into, which can lie within the sheet, or at which the proposed paths stopped at over 0.5 Å from the middle on that side, if the way from there has the same top. A barrier is the path's top over that landing, so it leaves out the energy to get away again afterwards. The binding energy is the free atom's and the empty sheet's, less that of the deepest minimum that counts, which needn't lie on the path. A height is over the sheet's middle plane, as that lies about the atom. The solid metal is bcc W.", "empty_sheet": {"cell": "C70", "unstrained_lattice_constant_A": 2.455, "faces_are_alike": true, "widest_straight_channel_radius_to_the_nuclei_A": 1.77, "buckling_A": 0.01, "cell_moment_muB": {"r²SCAN+rVV10": 0.0, "HSE06+rVV10": 0.0, "rev-vdW-DF2": 0.0, "RPBE": 0.0}, "work_function_of_the_upper_face_eV": 4.47, "about": "This is the lowest form that was found from starts near the plain cut. One whose atoms have hopped to other sites could be lower.", "largest_move_as_the_opening_relaxed_A": 0.34}, "free_atom_moment_muB": {"r²SCAN+rVV10": 6.0, "HSE06+rVV10": 6.0, "rev-vdW-DF2": 6.0, "RPBE": 6.0}, "outcome": "In r²SCAN+rVV10 the cell's moment is 0 μB at the upper landing and 2 at the top, so the barrier assumes that the spin changes freely on the way. In r²SCAN+rVV10 the opening holds the atom 7.9 eV more tightly than the perfect sheet does, so getting away costs more than passing.", "energies": {"barrier_from_above_eV": {"r²SCAN+rVV10": 1.5, "HSE06+rVV10": 1.37, "rev-vdW-DF2": 1.79, "RPBE": 1.73}, "binding_energy_eV": {"r²SCAN+rVV10": 8.51, "HSE06+rVV10": 8.57, "rev-vdW-DF2": 8.56, "RPBE": 7.19}, "top_over_the_free_atom_eV": {"r²SCAN+rVV10": -7.01, "HSE06+rVV10": -7.2, "rev-vdW-DF2": -6.77, "RPBE": -5.46}, "deepest_minimum_over_the_solid_metal_eV": {"r²SCAN+rVV10": -0.15}, "top_over_the_solid_metal_eV": {"r²SCAN+rVV10": 1.35}, "deepest_minimum_over_an_adatom_on_the_perfect_sheet_eV": {"r²SCAN+rVV10": -7.92, "HSE06+rVV10": -8.02, "rev-vdW-DF2": -7.89, "RPBE": -7.13}, "top_over_an_adatom_on_the_perfect_sheet_eV": {"r²SCAN+rVV10": -6.41, "HSE06+rVV10": -6.65, "rev-vdW-DF2": -6.1, "RPBE": -5.41}}, "agreement": {"barrier_from_above": "The 4 functionals span 0.42 eV (28% of r²SCAN+rVV10's value), and agree on the sign.", "binding_energy": "The 4 functionals span 1.38 eV (16% of r²SCAN+rVV10's value), and agree on the sign.", "top_over_the_free_atom": "The 4 functionals span 1.74 eV (25% of r²SCAN+rVV10's value), and agree on the sign."}, "rates": {"about": "log₁₀ of the passages a second of an atom at the upper landing, by Arrhenius's law with an assumed, and not calculated, attempt frequency of 10¹³ per second. It leaves out getting away on the far side, and the atom's leaving by easier ways.", "at_100_C": {"r²SCAN+rVV10": -7.3, "HSE06+rVV10": -5.5, "rev-vdW-DF2": -11.2, "RPBE": -10.4, "spread_in_decades": 5.7}, "at_400_C": {"r²SCAN+rVV10": 1.8, "HSE06+rVV10": 2.7, "rev-vdW-DF2": -0.4, "RPBE": 0.0, "spread_in_decades": 3.1}}, "landing_from_above": {"height_A": 0.79, "nearest_neighbours_A": {"C": [2.03, 2.03, 2.04, 2.04]}, "guest_hirshfeld_moment_muB": 0.21, "guest_bader_charge_e": 1.59, "sheet_bonds_opened": ["C–C from 1.81 to 2.54 Å", "C–C from 1.81 to 2.54 Å"], "largest_move_of_a_sheet_atom_A": 0.4, "cell_moment_muB": {"r²SCAN+rVV10": 0.0, "HSE06+rVV10": 0.0, "rev-vdW-DF2": 0.0, "RPBE": 0.0}, "work_function_of_the_upper_face_eV": 4.07}, "top_of_the_path": {"height_A": 0.16, "nearest_neighbours_A": {"C": [1.93, 1.93, 2.1, 2.1, 2.36, 2.36]}, "guest_hirshfeld_moment_muB": 1.61, "guest_bader_charge_e": 1.71, "sheet_bonds_opened": ["C–C from 1.81 to 2.71 Å", "C–C from 1.81 to 2.71 Å"], "largest_move_of_a_sheet_atom_A": 0.75, "cell_moment_muB": {"r²SCAN+rVV10": 2.0, "HSE06+rVV10": 2.0, "rev-vdW-DF2": 2.0, "RPBE": 2.0}, "work_function_of_the_upper_face_eV": 4.42, "energy_of_bending_the_sheet_alone_eV": 3.43}, "path": {"about": "From above to below, in r²SCAN+rVV10, without the finer mesh. Energies count from the landing from above, and the images' include the smearing's entropy.", "steps": [{"minimum_eV": 0.0, "height_A": 0.79, "nearest_neighbours_A": {"C": [2.03, 2.03, 2.04, 2.04]}}, {"hop": "climbed", "top_eV": 1.51, "images_height_A": [0.79, 0.84, 0.16, -0.68, -0.79], "images_eV": [0.0, 0.08, 1.51, 0.14, 0.0], "images_cell_moment_muB": [0.0, 0.0, 2.0, 0.0, 0.0]}, {"minimum_eV": 0.0, "height_A": -0.79, "nearest_neighbours_A": {"C": [2.03, 2.03, 2.04, 2.04]}}], "crosses_this_far_from_the_axis_A": 0.3}, "structures": {"about": "Cartesian positions in Å, from r²SCAN+rVV10, of the guest and of 24 of the sheet's atoms about its way.", "cell": [[14.728, 0.0, 0.0], [-7.364, 12.755, 0.0], [0.0, 0.0, 14.0]], "empty": ["C -1.94 2.46 0.00", "C -0.87 1.54 0.00", "C -1.89 3.87 0.00", "C 1.89 -3.87 0.01", "C 0.87 -1.54 0.00", "C 1.94 -2.46 0.00", "C 1.77 0.02 0.00", "C 3.10 -0.45 0.00", "C 0.43 2.20 0.00", "C 1.69 1.48 0.00", "C 0.53 3.72 0.00", "C 3.20 -1.84 0.01", "C 4.29 0.30 0.00", "C 2.95 2.32 0.00", "C -4.29 -0.30 0.00", "C -4.23 -1.71 0.00", "C -2.95 -2.32 0.00", "C -3.10 0.45 0.00", "C -1.77 -0.02 0.00", "C -3.20 1.84 0.00", "C -0.53 -3.72 0.00", "C 0.64 -4.52 0.00", "C -1.69 -1.48 0.00", "C -0.43 -2.20 0.00"], "landing_from_above": ["W 0.01 0.01 0.83", "C -1.81 2.47 -0.03", "C -0.57 1.79 0.05", "C -1.83 3.89 -0.04", "C 1.83 -3.89 -0.04", "C 0.57 -1.79 0.07", "C 1.81 -2.46 -0.03", "C 1.84 0.40 0.05", "C 3.04 -0.33 -0.04", "C 0.63 2.53 0.09", "C 1.87 1.81 0.09", "C 0.62 3.93 0.08", "C 3.04 -1.76 -0.05", "C 4.29 0.37 -0.04", "C 3.10 2.51 0.08", "C -4.28 -0.37 -0.04", "C -4.31 -1.78 0.02", "C -3.10 -2.51 0.09", "C -3.04 0.33 -0.02", "C -1.83 -0.41 0.07", "C -3.04 1.76 -0.05", "C -0.62 -3.93 0.09", "C 0.61 -4.62 0.02", "C -1.87 -1.81 0.10", "C -0.63 -2.53 0.10"], "top_of_the_path": ["W -0.14 -0.23 0.40", "C -1.79 2.46 0.05", "C -0.53 1.80 0.06", "C -1.82 3.88 -0.07", "C 1.88 -3.96 0.17", "C 0.71 -1.96 0.60", "C 1.90 -2.57 0.32", "C 1.82 0.45 0.06", "C 3.03 -0.32 0.05", "C 0.65 2.56 -0.09", "C 1.89 1.84 -0.09", "C 0.64 3.95 -0.17", "C 3.07 -1.77 0.13", "C 4.27 0.37 -0.07", "C 3.10 2.53 -0.17", "C -4.37 -0.36 0.17", "C -4.33 -1.78 0.16", "C -3.10 -2.50 0.26", "C -3.17 0.36 0.32", "C -2.05 -0.37 0.60", "C -3.07 1.77 0.13", "C -0.62 -3.93 0.26", "C 0.63 -4.64 0.16", "C -1.91 -1.78 0.51", "C -0.59 -2.55 0.51"]}, "run_times": ["relaxation with r²SCAN+rVV10 in our DFT code (2 atoms): 4 s on 8 vCPUs (AMD EPYC).", "starting structures, relaxed by the learned potential PET-MAD-S 1.6 (70 atoms): 71 s on 4 vCPUs (AMD EPYC).", "r²SCAN+rVV10 relaxations in our DFT code, with searches for lower electronic states, 21 runs (70 to 71 atoms): 85 to 258 s each on 16 vCPUs (AMD EPYC).", "a search for resting places and paths, by the learned potential PET-MAD-S 1.6 (71 atoms): 559 s on 8 vCPUs (AMD EPYC).", "r²SCAN+rVV10 climbing elastic band in our DFT code, with a search for lower electronic states at its top, 4 runs (71 atoms): 505 to 912 s each on 16 vCPUs (AMD EPYC).", "single points in our DFT code, with searches for lower electronic states, by r²SCAN+rVV10, rev-vdW-DF2, RPBE, 4 runs (1 to 71 atoms): 28 to 609 s each on 16 vCPUs (AMD EPYC).", "HSE06+rVV10 single point in our DFT code, started from r²SCAN+rVV10's, with searches for lower electronic states, 4 runs (1 to 71 atoms): 19 to 41 s each on one H200.", "single points in our DFT code, with searches for lower electronic states, by r²SCAN+rVV10 (70 atoms): 103 s on 16 vCPUs (AMD EPYC).", "r²SCAN+rVV10 relaxation of the solid metal in our DFT code (1 atoms): 7 s on 8 vCPUs (AMD EPYC)."]}